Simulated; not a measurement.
{"formula": "Mg3O(CO3)2", "space_group": "I-42m", "property": "band gap under pressure", "method": {"name": "r²SCAN, from cells of slightly less and more volume with the shape and atoms relaxed, at 0 K", "program": "dft", "known_error": "In our tests of r²SCAN on nine mostly stiff crystals without moments, the gap's dE/d ln V was on average 1.0 eV from the measured one and its dE/dP 7 meV per GPa, though a soft crystal's error per GPa can be many times that."}, "notes": ["The remaining notes are on the crystal's structure and ground state.", "The gap in r²SCAN is typically 20 to 30% too narrow, by our tests."], "structure": {"cell": {"a": 8.836, "c": 8.086}, "sites": [["Mg", "4d", 0, 0.5, 0.25], ["Mg", "8f", 0.2829, 0, 0], ["C", "8i", 0.244, 0.244, 0.2763], ["O", "4c", 0, 0.5, 0], ["O", "8i", 0.1818, 0.1818, 0.8903], ["O", "16j", 0.1193, 0.2967, 0.2224]], "relaxed_in": "r²SCAN", "starting_structure": "a calculated one from the Alexandria database"}, "values": {"gap_slope_with_pressure_meV_per_GPa": 17.6, "gap_slope_with_log_volume_eV": -1.36, "least_direct_gap_slope_with_log_volume_eV": -1.58, "hydrostatic_bulk_modulus_GPa": 77.6}, "ground_state": {"method": "r²SCAN", "program": "dft", "energy_above_hull_meV_per_atom": 103, "band_gap_eV": 4.53, "magnetic_order": "none"}, "notes_on_the_results": {"notes": ["With 2% less and more volume (steps of 0.02 in ln V), and the shape and atoms relaxed, the pressure changes by +1.59 and −1.51 GPa, which is a bulk modulus of 77.6 GPa. Each 1% of volume changes a by 0.32% and c by 0.36%.", "The r²SCAN gap changes by +26 meV when squeezed and by −29 meV when stretched, so dE/d ln V is −1.36 eV and dE/dP is 17.6 meV per GPa.", "The least direct gap changes by +30 meV when squeezed and by −33 meV when stretched, so its dE/d ln V is −1.58 eV and its dE/dP is 20.3 meV per GPa."]}, "run_times": {"this_property": ["r²SCAN relaxation in a fixed cell, 5 runs (24 atoms, 5×5×5 k-mesh): from 11 s (2 steps) to 17 s (4 steps) on 16 vCPUs (AMD EPYC), summing to 71 s.", "r²SCAN single point with band energies, 3 runs (24 atoms, 3×3×3 k-mesh, bands at 14 k-points): 14 to 19 s each on 4 vCPUs (AMD EPYC), summing to 49 s.", "Together these used 22 vCPU-minutes."]}}